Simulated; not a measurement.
{"formula": "Ca3IrSi3", "space_group": "Cmcm", "property": "orbital make-up of the electronic states", "method": {"name": "r²SCAN, with Löwdin's projections of the states", "program": "our DFT code", "known_error": "In our tests on 61 crystals, our DFT code and VASP agreed within 0.05 eV on a centre and 1 point on a share nine times in ten, but another choice of orbitals often changes a share by 10 to 60% of itself, and typically moves a centre by 0.1 eV, or by 0.3 for an early metal's d and 0.7 for a metal's p."}, "notes": ["Our DFT code projects the states on free atoms' orbitals, made orthogonal by Löwdin's method, and our own script averages over energy, so counts and shares are approximate.", "A shell's centre is the mean energy of the middle 80% of its filled states, over all its element's atoms, and its marks are the means around their 10% and 90% points. Its count includes its share of the bonds, so a formally empty shell has one too.", "Energies are from the Fermi level, and states are counted down to −12 eV, or −17 for Si 3p. A shell may have gaps between its marks, so its centre is a mean and needn't be a level. Weight in a distant band can pull a mark far out, and the centre too.", "Densities of states are of both spins, and are converged to about 5%, except beside narrow peaks and in dips. Those at the Fermi level are averaged over about 0.1 eV, so beside a steep edge they take in its tail.", "The rest of the states lies in shells that aren't named, such as most elements' outer s, or in no orbital, as between the atoms. Most metals' empty p shells aren't projected on, so their neighbours' counts and shares take in part of that weight.", "The empty d shell of Ca is projected on for the shares, and not for the counts.", "The d shell of Ca is wide enough to take in part of the neighbours' states, so its weight at the Fermi level can be too high.", "These states are calculated without spin–orbit coupling, which would split Ir 5d."], "structure": {"cell": {"a": 4.17, "b": 10.66, "c": 13.111}, "sites": [["Ca", "4c", 0, 0.0161, 0.25], ["Ca", "8f", 0, 0.2723, 0.6027], ["Ir", "4a", 0, 0, 0], ["Si", "4c", 0, 0.3134, 0.25], ["Si", "8f", 0, 0.44, 0.0876]], "relaxed_in": "r²SCAN", "starting_structure": "a calculated one from the Alexandria database"}, "values": {"filled_shells": {"Ir 5d": {"electrons_per_atom": 8.3, "centre_eV": -2.73, "lower_mark_eV": -4.7, "upper_mark_eV": -1.3}, "Si 3p": {"electrons_per_atom": 3.5, "centre_eV": -2.72, "lower_mark_eV": -6.4, "upper_mark_eV": -0.6}}, "states_at_the_fermi_level_per_eV_per_atom": 0.43, "mean_states_per_eV_per_atom_in_ranges_from_the_fermi_level": {"−1.5 to 0 eV": 0.52, "−0.3 to 0 eV": 0.44, "0 to 0.3 eV": 0.36, "0 to 1.5 eV": 0.42}, "shares_at_the_fermi_level_percent": {"Si 3p": 38, "Ca 3d": 31, "Ir 5d": 17, "the rest": 14}, "states_at_the_fermi_level_per_eV_per_atom_of_its_element": {"Ca 3d": 0.31, "Ir 5d": 0.5, "Si 3p": 0.38}}, "ground_state": {"method": "r²SCAN", "program": "our DFT code", "energy_above_hull_meV_per_atom": 50, "magnetic_order": "none"}, "notes_on_the_results": {"notes": ["Within 1.5 eV of the Fermi level the density of states, per eV and atom and averaged over about 0.1 eV, is highest (0.76) at −1.15 eV. Within 1.5 eV of the Fermi level it is lowest (0.27) at +0.30 eV."]}, "run_times": {"this_property": ["Our DFT code, r²SCAN single point with density of states, 2 runs (14 atoms, 243 k-points, 1,445-point k-mesh for the density of states): 31 to 33 s each on 16 vCPUs (AMD EPYC).", "Of these, the runs added for the analysis of the shells (methods run: r²SCAN) used 8.3 vCPU-minutes.", "Of these, the runs added for the analysis of the Fermi level (methods run: r²SCAN) used 8.8 vCPU-minutes.", "A calculation may also rest on runs that weren't added for it."]}}